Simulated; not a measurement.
{"formula": "Co2FeGe", "space_group": "Fm-3m", "property": "phonon-limited electrical resistivity", "method": {"name": "Harmonic phonons and their coupling to each spin's electrons by linear response in PBEsol, without spin–orbit coupling, and then the Boltzmann equation with the spins held in the ground state's order, whose result our own script scales to the converged plasma energies", "program": "dft", "known_error": "It leaves out magnons and disorder of the spins, and in our tests it gave 0.24 to 0.79 times the measured resistivities of seven magnets that are ordered at 300 K, and Fe's current a polarisation of 21%, against 77% measured in a film (arXiv:2412.20531). Those tests had a wider smearing, of Methfessel and Paxton's kind, than this run, whose Gaussian of 0.05 eV we haven't tested against measurements."}, "notes": ["The mesh of phonons stands for a supercell 12 Å wide.", "The current is shared between the spins by Ziman's formula, as if only phonons scattered, and no collision flipped a spin.", "Magnons and disorder of the spins are left out. They add to the resistivity and mix the two spins' currents, the more so the nearer the ordering temperature is, which isn't calculated here.", "A magnet's phonons are interpolated plainly, with no correction from the mesh for the Fermi surface, which can put λ a fifth or more off.", "These numbers are for spins that are held in order, which can itself make directions differ. If the real crystal orders only below 300 K, or not at all, then at 300 K its current isn't polarised, and any disordered moments may scatter more than the phonons do.", "It's in PBEsol since the DFT code's linear response in r²SCAN doesn't take magnets.", "The remaining notes are on the crystal's structure and ground state.", "r²SCAN can give a metal moments that are too large, or that the real one lacks, and can choose the wrong order."], "caution": "Some of these results are doubtful; see the notes after them.", "structure": {"cell": {"a": 5.703}, "sites": [["Co", "8c", 0.25, 0.25, 0.25], ["Fe", "4a", 0, 0, 0], ["Ge", "4b", 0.5, 0.5, 0.5]], "relaxed_in": "r²SCAN", "starting_structure": "a calculated one from the Materials Project"}, "values": {"resistivity_300K_microohm_cm": 7.5, "current_weighted_mean_free_path_300K_nm": 17, "currents_spin_polarisation_towards_the_majority_percent": 96, "carriers_by_spin": {"majority": {"plasma_energy_eV": 5.7, "states_at_fermi_level_per_eV_per_atom": 0.19, "electron_phonon_coupling_lambda": 0.2, "transport_electron_phonon_coupling": 0.23}, "minority": {"plasma_energy_eV": 1.6, "states_at_fermi_level_per_eV_per_atom": 0.81, "electron_phonon_coupling_lambda": 0.92, "transport_electron_phonon_coupling": 0.85}}}, "ground_state": {"method": "r²SCAN", "program": "dft", "energy_above_hull_meV_per_atom": 0, "magnetic_order": "ferromagnetic"}, "notes_on_the_results": {"notes": ["The values aren't for the structure given, but for the one to which it relaxes again in PBEsol, where its volume is 2.7% smaller. The moments within its atoms' spheres are 12% smaller than the ground state's, and its net moment is 5.45 μB per formula unit, against the ground state's 6.00.", "Any mean free path isn't scaled to the converged plasma energies, and its convergence wasn't checked. With an eighth of the points on the mesh for the Fermi surface, the resistivity differs by 1%. For any spin that carries much of the current, the full mesh's density of states is within 3% of the converged one. The phonons' own mesh wasn't refined. The phonons were calculated directly at none of the wavevectors that would double the primitive cell, so an instability there could be missed."]}, "run_times": {"this_property": ["PBEsol single point (4 atoms, 6×6×6 k-mesh, spin-polarised): 4 s on 4 vCPUs (AMD EPYC).", "PBEsol relaxation, 2 runs (4 atoms, spin-polarised): 6 s (9×9×9 k-mesh, 6 steps) and 13 s (17×17×17 k-mesh, 4 steps) on 4 vCPUs (AMD EPYC).", "PBEsol DFPT electron–phonon coupling with its ground state and Boltzmann resistivity (4 atoms, 15×15×15 k-mesh, 3×3×3 q-mesh, 24×24×24 fine k- and q-mesh, spin-polarised): 25 min on 16 vCPUs (Intel Xeon).", "Together these used 6.6 vCPU-hours."]}}